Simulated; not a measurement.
{"formula": "Tl2CdBr3F", "space_group": "Immm", "property": "Bader charges", "method": {"name": "r²SCAN+rVV10, with Bader's analysis of the density", "program": "our DFT code", "known_error": "In our tests on over 100 crystals, our DFT code's and VASP's mean charges of an element differed by 0.01 e in the median, and by about 0.3 e at most, in perchlorates, where our DFT code's match a calculation with all the electrons."}, "notes": ["Sites are numbered by element in the order of the structure's list, and are given only where an element's atoms differ by 0.05 e or more.", "A Bader charge is not an oxidation state: in a salt it's usually smaller, and in an alloy it also counts how the atoms share the space.", "Our own script averages the atoms' charges, and gives any maximum of the density on a bond between two like atoms of a non-metal or metalloid to those atoms.", "The values leave out spin–orbit coupling.", "The remaining notes are on the crystal's structure and ground state.", "Without spin–orbit coupling, the gap in r²SCAN+rVV10 of a halide of Tl or Pb is typically about 10% too narrow.", "With spin–orbit coupling a gap in r²SCAN+rVV10 is usually too narrow, so it needn't be nearer the real one than the gap without."], "values": {"mean_charges_e": {"Tl": 0.71, "Cd": 1.26, "Br": -0.64, "F": -0.78}, "charges_of_unlike_sites_e": {"Br1": -0.6, "Br2": -0.65}, "mean_basin_volumes_Å3": {"Tl": 31.9, "Cd": 15.3, "Br": 35.3, "F": 16.0}}, "structure": {"cell": {"a": 4.315, "b": 5.425, "c": 17.179}, "sites": [["Tl", "4i", 0, 0, 0.3524], ["Cd", "2a", 0, 0, 0], ["Br", "2d", 0.5, 0, 0.5], ["Br", "4i", 0, 0, 0.1628], ["F", "2b", 0, 0.5, 0.5]], "relaxed_in": "r²SCAN+rVV10", "starting_structure": "a calculated one from the Alexandria database"}, "ground_state": {"method": "r²SCAN+rVV10", "program": "our DFT code", "energy_above_hull_meV_per_atom": 50, "magnetic_order": "none"}, "run_times": {"this_property": ["Our DFT code, r²SCAN+rVV10 single point with Bader charges (7 atoms, 240 k-points): 25 s on 4 vCPUs (Intel Xeon)."]}}